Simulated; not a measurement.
{"formula": "Mg3TiAu4", "space_group": "Pmmm", "property": "Mössbauer parameters", "of": {"nucleus": "197Au"}, "method": {"name": "r²SCAN", "program": "dft", "known_error": "Those of linear gold(I) were 11 to 38% too small, and those of square-planar gold(III) up to 1.9 mm/s off, most of all where the measured one is near zero. These runs use the DFT code's usual PAW data, as the ground state did."}, "notes": ["The hyperfine field rests on the calculated magnetic order, leaves out its orbital and dipolar parts, which can be as large, and isn't given as a value. It has hardly been tested at this nucleus, and may be several times off.", "Spin–orbit coupling is left out, which can move the gradients at and beside Au. In our tests it moved some heavy elements' by next to nothing, and Bi's in Bi₂Se₃ by over half.", "The gradients are those of the magnetic state, whose order, uneven filling of the orbitals or slight distortion can give a site a gradient or an asymmetry that the structure's symmetry forbids.", "Where the asymmetry is near 1, the signs and Vzz's axis say little.", "The line was fitted to shifts from −1.47 to +2.45 mm/s, so one outside that range may be further off.", "The remaining notes are on the crystal's structure and ground state.", "r²SCAN can give a metal moments that are too large, or that the real one lacks, and can choose the wrong order."], "caution": "Some of these results are doubtful; see the notes after them.", "structure": {"cell": {"a": 3.175, "b": 6.398, "c": 13.683}, "sites": [["Mg", "2m", 0, 0.2435, 0], ["Mg", "4u", 0, 0.2594, 0.2497], ["Ti", "2n", 0, 0.2263, 0.5], ["Au", "2s", 0.5, 0, 0.1282], ["Au", "2s", 0.5, 0, 0.3676], ["Au", "2t", 0.5, 0.5, 0.1194], ["Au", "2t", 0.5, 0.5, 0.386]], "relaxed_in": "r²SCAN", "starting_structure": "a calculated one from the Alexandria database"}, "values": {"sites": {"Au1": {"isomer_shift_mm_per_s": null, "quadrupole_splitting_mm_per_s": -0.1, "contact_hyperfine_field_T": null}, "Au2": {"isomer_shift_mm_per_s": null, "quadrupole_splitting_mm_per_s": -0.29, "Vzz_1e21_V_per_m2": -2.67, "asymmetry": 0.33, "Vzz_axis": "along c", "contact_hyperfine_field_T": null}, "Au3": {"isomer_shift_mm_per_s": null, "quadrupole_splitting_mm_per_s": -0.18, "contact_hyperfine_field_T": null}, "Au4": {"isomer_shift_mm_per_s": null, "quadrupole_splitting_mm_per_s": 0.18, "Vzz_1e21_V_per_m2": 1.54, "asymmetry": 0.89, "Vzz_axis": "along c (towards a neighbouring Au)", "contact_hyperfine_field_T": null}}}, "ground_state": {"method": "r²SCAN", "program": "dft", "energy_above_hull_meV_per_atom": 15, "magnetic_order": "antiferromagnetic", "kind_of_order_is_decided_in_this_method": false}, "notes_on_the_results": {"notes": ["The parameters are for atoms at rest. Velocities are for the γ ray of 77.3 keV. The splitting has the sign of eQVzz, for the ground level's tabulated quadrupole moment Q of +547 mb (Stone, IAEA, INDC(NDS)-0833, 2021). A site's number counts its element's sites in the structure's order.", "At Au1 the isomer shift comes out as +4.19 mm/s.", "At Au1, a coarser mesh of k-points changes the quadrupole splitting by 0.09 mm/s.", "So its gradient, in 10²¹ V/m², isn't given as a value: Vzz = −0.92 along c and η = 0.07.", "At Au1 the calculation gives a contact hyperfine field of size 0.6 T.", "At Au2 the isomer shift comes out as +4.82 mm/s.", "At Au2, a coarser mesh of k-points changes the quadrupole splitting by 0.02 mm/s.", "At Au2 the calculation gives a contact hyperfine field of size 55.4 T.", "At Au3 the isomer shift comes out as +4.36 mm/s.", "At Au3, a coarser mesh of k-points changes the quadrupole splitting by 0.10 mm/s.", "So its gradient, in 10²¹ V/m², isn't given as a value: Vzz = −1.73 along a and η = 0.05.", "At Au3 the calculation gives a contact hyperfine field of zero.", "At Au4 the isomer shift comes out as +4.53 mm/s.", "At Au4, a coarser mesh of k-points changes the quadrupole splitting by 0.03 mm/s.", "At Au4 the calculation gives a contact hyperfine field of zero.", "By Löwdin's projections in the DFT code, Au2's d orbitals hold 9.70 electrons, and dxy + dx²−y² − (dxz + dyz)/2 − dz² is +0.01, with z along the axis of Vzz; Au3's d orbitals hold 9.83 electrons, and dxy + dx²−y² − (dxz + dyz)/2 − dz² is 0.00, with z along the axis of Vzz; Au4's d orbitals hold 9.70 electrons, and dxy + dx²−y² − (dxz + dyz)/2 − dz² is −0.01, with z along the axis of Vzz. These counts move charge from anions to cations, so they compare only between sites with like neighbours, and to about 0.03 electron. A positive imbalance makes Vzz more positive, but uneven p orbitals, which aren't counted, often outweigh it.", "The isomer shift is against a source in Pt, from the density at the nucleus by a straight line that is fitted to the measured shifts of 12 sites. It misses those by nearly a fifth of their range, so the shift isn't given as a value.", "The remaining notes are on the crystal's structure and ground state.", "The crystal's relaxation began in space group P4/mmm with 8 atoms in the primitive cell, and didn't keep that symmetry.", "The magnetic order is undecided, since the lowest states are too close to rank with confidence.", "Against the structure on which the magnetic orders were first compared, the lowest one's relaxation shifts atoms by up to 0.15 Å."]}, "run_times": {"this_property": ["r²SCAN single point with electric field gradients (32 atoms, 198 k-points, spin-polarised): 9.1 min on 16 vCPUs (Intel Xeon).", "r²SCAN single point with electric field gradients on a coarser k-mesh as a check, 3 runs (32 atoms, 126 k-points, spin-polarised): 2.4 to 3.7 min each on 16 vCPUs (Intel Xeon), summing to 9.6 min.", "r²SCAN search for the lowest filling of the orbitals with electric field gradients on a coarser k-mesh as a check (32 atoms, 126 k-points, spin-polarised): 13 min on 16 vCPUs (Intel Xeon).", "r²SCAN single point (32 atoms, 256 k-points, spin-polarised): 5.0 min on 16 vCPUs (AMD EPYC).", "Together these used 9.8 vCPU-hours."]}}